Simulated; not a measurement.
{"formula": "AgSnSbS4", "space_group": "Imma", "property": "electric field gradients and quadrupole couplings", "method": {"name": "r²SCAN", "program": "dft", "known_error": "In our tests on 74 crystals, 83 quadrupole couplings of various elements lay typically 10% from the measured ones, and within 25% four times in five, though small ones can be far off."}, "notes": ["The gradients are for atoms at rest. Vzz is the tensor's principal value of largest size. A coupling is the size of eQVzz/h, for the isotope's tabulated quadrupole moment Q (Stone, IAEA, INDC(NDS)-0833, 2021). A site's number counts its element's sites in the structure's order.", "Spin–orbit coupling is left out, which can move the gradients at and beside Sn and Sb. In our tests it moved some heavy elements' by next to nothing, and Bi's in Bi₂Se₃ by over half.", "The remaining notes are on the crystal's structure and ground state.", "r²SCAN puts Cu's and Ag's filled d levels too high, so such a compound's gap is typically 0.6 to 1.1 eV too narrow, and can close."], "caution": "Some of these results are doubtful; see the notes after them.", "values": {"sites": {"Ag": {"Vzz_1e21_V_per_m2": 2.65, "asymmetry": 0.14}, "Sn": {"Vzz_1e21_V_per_m2": -5.66, "asymmetry": 0.36}, "Sb": {"Vzz_1e21_V_per_m2": 2.23, "asymmetry": 0.8, "Vzz_axis": "at 87° to its shortest bond (to S)", "isotope": "121Sb", "quadrupole_coupling_size_MHz": 29.3, "highest_NQR_line_MHz": 8.01}, "S1": {"Vzz_1e21_V_per_m2": -4.11, "asymmetry": 0.95, "isotope": "33S", "quadrupole_coupling_size_MHz": 6.9, "highest_NQR_line_MHz": 3.94}, "S2": {"Vzz_1e21_V_per_m2": 6.08, "asymmetry": 0.37, "isotope": "33S", "quadrupole_coupling_size_MHz": 10.2, "highest_NQR_line_MHz": 5.22}}}, "structure": {"cell": {"a": 7.741, "b": 7.839, "c": 11.047}, "sites": [["Ag", "4e", 0, 0.25, 0.6237], ["Sn", "4c", 0.25, 0.25, 0.25], ["Sb", "4a", 0, 0, 0], ["S", "8h", 0, 0.0237, 0.2504], ["S", "8i", 0.2458, 0.25, 0.0198]], "relaxed_in": "r²SCAN", "starting_structure": "a calculated one from the Alexandria database"}, "ground_state": {"method": "r²SCAN", "program": "dft", "energy_above_hull_meV_per_atom": 45, "magnetic_order": "none"}, "notes_on_the_results": {"notes": ["By Löwdin's projections, Sb's p orbital along the axis of Vzz holds 0.74 electrons, and the two across it 0.75 each on average. These counts move charge from anions to cations, so they compare only between sites with like neighbours, and to about 0.03 electron. In our tests an imbalance of under 0.2 electron followed the gradient poorly.", "Where the asymmetry is near 1, Vzz's sign and axis say little."]}, "run_times": {"this_property": ["r²SCAN single point with electric field gradients, 2 runs (14 atoms): 10 s (300 k-points) and 19 s (576 k-points) on 16 vCPUs (AMD EPYC).", "r²SCAN single point (14 atoms, 300 k-points): 17 s on 16 vCPUs (AMD EPYC).", "Together these used 12 vCPU-minutes."]}}